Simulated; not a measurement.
{"formula": "NbO2", "space_group": "P2_1/c", "property": "band gap", "method": {"name": "HSE06, without phonons or spin–orbit coupling, but for the values that name the coupling", "program": "dft", "known_error": "In our tests on 150 semiconductors to which it gave 1 to 4 eV, HSE06 missed the measured gap by 0.3 eV on average, and was up to about 1 eV too narrow in ionic ones."}, "notes": ["Coordinates of k are in the reciprocal axes of the conventional cell."], "structure": {"cell": {"a": 5.692, "b": 4.845, "c": 5.7, "beta": 116.53}, "sites": [["Nb", "4e", 0.2309, 0.0227, 0.2156], ["O", "4e", 0.1242, 0.7281, 0.404], ["O", "4e", 0.4045, 0.1997, 0.6083]], "relaxed_in": "r²SCAN", "starting_structure": "a calculated one from the Open Quantum Materials Database"}, "values": {"band_gap_eV": 1.18, "gap_type": "indirect", "valence_top_at": "zone-boundary point k = (0.5, 0, 0)", "conduction_bottom_at": "zone-boundary point k = (0.5, 0.5, −0.5)", "least_direct_gap_eV": 1.57, "least_direct_gap_at": "Γ", "band_gap_with_spin_orbit_eV": 1.16}, "measured": ["Measured on NbO2 (I41/a): band gap 0.88 eV."], "ground_state": {"method": "r²SCAN", "program": "dft", "energy_above_hull_meV_per_atom": 0, "band_gap_eV": 0.41, "magnetic_order": "none"}, "notes_on_the_results": {"notes": ["The gap with spin–orbit coupling is HSE06's, less the 0.02 eV that the coupling takes from the gap in r²SCAN on this structure."]}, "run_times": {"this_property": ["HSE06 single point with band energies (12 atoms, 126 k-points, bands at 8 k-points): 32 s on 16 vCPUs (Intel Xeon).", "r²SCAN+SOC single point with band energies (12 atoms, 96 k-points, with a search for the band edges over many further k-points): 10 s on 16 vCPUs (AMD EPYC).", "Together these used 11 vCPU-minutes.", "Of these, the runs added for a study of the band edges with spin–orbit coupling (methods run: r²SCAN+SOC) used 2.7 vCPU-minutes.", "A calculation may also rest on runs that weren't added for it."]}}